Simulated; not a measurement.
{"formula": "Y2Mo0.5Ti1.5O7", "space_group": "Fd-3m", "property": "random alloy", "of": {"alloy": "Y2(Mo1-xTix)2O7", "x": 0.75}, "method": {"name": "r²SCAN+U (U = 2.7 eV on Mo and 1.4 eV on Ti) on a special quasirandom cell of 88 atoms, at 0 K and without the entropy of mixing; the gap is HSE06's without spin–orbit coupling, from that cell's highest filled level to its lowest empty one", "program": "The DFT code, and icet 4.0 for the arrangement", "known_error": "In our one test on a magnet of a 4d or 5d metal HSE06's gap was about 2 eV wider than the measured one, and in 44 magnetic insulators of 3d metals it missed by 0.7 eV on average."}, "notes": ["The gap is that of one small arrangement, whose outermost levels may lie on a few atoms, so it can differ in a larger cell.", "In our tests two codes' mixing energies differed by up to 1.3 meV per atom, which here would be 0.04 eV in the interaction parameter.", "r²SCAN+U can choose the wrong magnetic order for an end member, or give one to a crystal that really has none.", "The cell holds only 4 Mo atoms, so it is a rough stand-in for a random alloy.", "The distances are means over each shared site's 6 nearest atoms.", "The formation energy is relative to hcp Y (ferromagnetic in r²SCAN, unlike the real metal; the moments lower that metal by about 40 meV per Y atom), Mo's fitted energy, Ti's fitted energy and O₂'s fitted energy."], "values": {"band_gap_eV": 1.73, "mixing_energy_meV_per_atom": 4.3, "interaction_parameter_eV_per_shared_site": 0.125, "formation_energy_eV_per_atom": -3.494, "net_spin_moment_μB_per_atom": 0.09, "mean_sizes_of_spin_moments_in_atomic_spheres_μB": {"Mo": 1.1}, "density_g_per_cm3": 5.2, "volume_Å3_per_atom": 11.89, "volume_above_vegards_law_percent": 0.1, "mean_nearest_neighbour_distances_Å": {"Mo–O": 2.03, "Ti–O": 1.96}}, "structure": {"origin_choice": 2, "cell": {"a": 10.153}, "sites": [["Y", "16c", 0, 0, 0], [{"Mo": 0.25, "Ti": 0.75}, "16d", 0.5, 0.5, 0.5], ["O", "8a", 0.125, 0.125, 0.125], ["O", "48f", 0.418, 0.125, 0.125]], "relaxed_in": "r²SCAN+U", "starting_structure": "one between the relaxed Y2Mo2O7 and Y2Ti2O7, both begun in the structure of Y2Mo2O7, which is a measured one from the Crystallography Open Database"}, "ground_state": {"method": "r²SCAN+U", "program": "dft", "energy_above_hull_meV_per_atom": 4}, "notes_on_the_results": {"notes": ["The cell's spins were started in the ferromagnetic order that was found for Y2Mo2O7, with its ions' orbitals filled as in the end members. No other start was tried, so a lower state may exist, and a real alloy's spins may be disordered. The mixing energy is taken from each end member's own lowest state, which for Y2Ti2O7 has no moments.", "The structure is the supercell's average, in Y2Mo2O7's symmetry, and the atoms lie up to 0.13 Å from its sites. A learned potential took the relaxation's first steps, and DFT finished it."]}, "run_times": {"this_property": ["r²SCAN+U single point (22 atoms, 4×4×4 k-mesh, spin-polarised): 73 s on 4 vCPUs (AMD EPYC 7571).", "r²SCAN+U search for the lowest filling of the orbitals, 3 runs (22 atoms, 2×2×2 k-mesh, spin-polarised, light settings): 8 s to 5.0 min each on 4 vCPUs, summing to 6.7 min.", "r²SCAN+U single point, 16 runs: from 9 s (22 atoms, 4×4×4 k-mesh, light settings) to 3.3 min (44 atoms, 32 k-points, spin-polarised, light settings) on 4 vCPUs, summing to 13 min.", "r²SCAN+U single point (44 atoms, 32 k-points, spin-polarised, light settings): 63 s on 16 vCPUs (Intel Xeon).", "r²SCAN+U relaxation, 2 runs (spin-polarised): 20 s (22 atoms, 4×4×4 k-mesh, 5 steps) and 5.1 min (44 atoms, 24 k-points, 9 steps) on 4 vCPUs (AMD EPYC).", "r²SCAN+U relaxation, 6 runs (spin-polarised): from 4 s (22 atoms, 5×5×5 k-mesh, 2 steps) to 11 s (44 atoms, 108 k-points, 2 steps) on one H100 GPU, summing to 40 s.", "r²SCAN+U relaxation (22 atoms, 4×4×4 k-mesh, spin-polarised, 8 steps): 20 s on 16 vCPUs (Intel Xeon 6975P-C).", "r²SCAN+U single point with band energies (22 atoms, 6×6×6 k-mesh, bands at 82 k-points, spin-polarised): 25 s on 16 vCPUs (AMD EPYC).", "r²SCAN+U single point with band energies (22 atoms, 6×6×6 k-mesh, bands at 29 k-points, spin-polarised): 4 s on one H100 GPU.", "The learned potential PET-MAD, first guess at the structure, which DFT may not use (22 atoms): 12 s on 4 vCPUs (AMD EPYC).", "r²SCAN+U single point, 2 runs (22 atoms, spin-polarised): 16 s (3×3×3 k-mesh) and 24 s (4×4×4 k-mesh) on 4 vCPUs (AMD EPYC).", "r²SCAN+U single point (88 atoms, 45 k-points, spin-polarised): 7.2 min on 16 vCPUs (AMD EPYC).", "r²SCAN+U relaxation, 3 runs: from 9 s (22 atoms, 4×4×4 k-mesh, 5 steps) to 9.4 min (88 atoms, 3×3×3 k-mesh, spin-polarised, 7 steps) on 16 vCPUs (AMD EPYC), summing to 9.7 min.", "r²SCAN+U relaxation (22 atoms, 3×3×3 k-mesh, 5 steps): 16 s on 4 vCPUs (AMD EPYC).", "r²SCAN+U single point with band energies, 4 runs: from 8 s (22 atoms, 144 k-points, bands at 11 k-points) to 9.4 min (88 atoms, 45 k-points, bands at 37 k-points, spin-polarised) on 16 vCPUs (AMD EPYC), summing to 19 min.", "The learned potential PET-OMat, relaxations of the shaken end members, with the choice of their supercell (88 atoms): 1.9 min on 4 vCPUs (AMD EPYC).", "icet and the learned potential PET-OMat, search for a special quasirandom structure, and its relaxation to start DFT from (88 atoms): 54 s on 4 vCPUs (Intel Xeon).", "HSE06 single point with band energies, 2 runs (88 atoms, 8 k-points, bands at 2 k-points, spin-polarised): 4.9 to 5.0 min each on 32 vCPUs (AMD EPYC).", "PBEsol+U single point, 2 runs (88 atoms, 4 k-points, spin-polarised): 23 to 25 s each on 16 vCPUs (AMD EPYC).", "PBEsol+U search for the lowest filling of the orbitals (88 atoms, 4 k-points, spin-polarised, light settings): 18 min on 16 vCPUs (AMD EPYC).", "Together these used 22 vCPU-hours and 44 s of an H100.", "Its runs, timed or not, include those on its pure end members."]}}